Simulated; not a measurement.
{"formula": "NH4LuP2O7", "space_group": "P2_1/c", "property": "refractive index and optical absorption", "method": {"name": "r²SCAN by independent particles, moved to HSE06's gap, without excitons, local fields, phonons or spin–orbit coupling", "program": "dft", "known_error": "In our tests on 54 crystals with direct gaps over 1.2 eV, it missed the refractive index measured below the gap by 3% on average, while Abbe numbers were about a quarter too high, and absorption near the edge was often only half the measured."}, "notes": ["r²SCAN puts lutetium's filled 4f level too high, so it may form the valence top here or mix into it, where a real crystal's doesn't.", "The onsets share the error of HSE06's gap. In our tests on 19 crystals other than halides to which it gave over 6 eV, HSE06 missed the measured gap, mostly an edge of absorption, by 0.65 eV on average, and was usually too narrow.", "The remaining notes are on the crystal's structure and ground state.", "The gap in r²SCAN is typically 20 to 30% too narrow, by our tests."], "caution": "Some of these results are doubtful; see the notes after them.", "structure": {"cell": {"a": 7.721, "b": 10.921, "c": 8.644, "beta": 107.47}, "sites": [["N", "4e", 0.1755, 0.1782, 0.0741], ["H", "4e", 0.0992, 0.2089, 0.1458], ["H", "4e", 0.1159, 0.2107, 0.9586], ["H", "4e", 0.1671, 0.0849, 0.0701], ["H", "4e", 0.3092, 0.205, 0.1236], ["Lu", "4e", 0.2384, 0.5987, 0.2581], ["P", "4e", 0.1214, 0.6028, 0.8212], ["P", "4e", 0.4295, 0.6338, 0.6968], ["O", "4e", -0.0039, 0.5059, 0.7209], ["O", "4e", 0.0683, 0.7304, 0.7476], ["O", "4e", 0.1349, 0.5997, -0.0021], ["O", "4e", 0.3153, 0.6135, 0.5229], ["O", "4e", 0.3204, 0.5705, 0.809], ["O", "4e", 0.3903, 0.0679, 0.7602], ["O", "4e", 0.4535, 0.7319, 0.2475]], "relaxed_in": "r²SCAN", "starting_structure": "a calculated one from the Materials Project"}, "values": {"refractive_index_at_long_wavelengths": 1.57, "electronic_permittivity": 2.46, "refractive_index_at_589_nm": 1.58, "refractive_index_at_589_nm_by_polarisation": {"at 22° from a": 1.57, "along b": 1.58, "at 40° from c": 1.59}, "birefringence_at_long_wavelengths": 0.016, "birefringence_at_589_nm": 0.017, "abbe_number": 75, "onset_of_direct_absorption_at_1_per_μm_eV": 7.75, "onset_above_band_gap_eV": 0.79, "onset_of_direct_absorption_at_10_per_μm_eV": 8.86, "direct_absorption_at_589_nm_per_μm": 0, "efficiency_of_an_ideal_solar_cell_0.5_μm_thick_by_direct_absorption_percent": 0.0}, "ground_state": {"method": "r²SCAN", "program": "dft", "energy_above_hull_meV_per_atom": 0, "magnetic_order": "none"}, "notes_on_the_results": {"notes": ["Every transition is moved up by 1.18 eV, which makes the least direct gap 7.00 eV, as in HSE06. The band gap in HSE06 is 6.96 eV, and without phonons nothing is absorbed between the two.", "The transition across r²SCAN's least direct gap, at Γ, is forbidden or nearly so: its Kane energy 2|p|²/m is under 0.01 eV. The first transition at that point whose mean Kane energy is 1 eV or more lies 1.90 eV higher.", "Direct absorption that is under 1 per μm, but can still matter in a thick piece, begins at the least direct gap of 7.00 eV.", "Some polarisation reaches 1 per μm at 7.69 eV, and at 7.83 eV all of them do, a spread of 0.14 eV. The first polarisation lies along b and the last at 50° from a, 90° apart.", "Up to 14 eV, the mean ε₂, smoothed by 0.1 eV, has peaks of 2.8 at 9.4 eV and 2.8 at 11.9 eV.", "Spin–orbit coupling, which is left out, narrows the band gap by 0.06 eV, and may move the onsets by as much."]}, "run_times": {"this_property": ["HSE06 single point with band energies (60 atoms, 8 k-points, bands at 4 k-points): 38 s on 32 vCPUs (AMD EPYC).", "r²SCAN single point with independent-particle optics (60 atoms, 24 k-points, 361 bands, k·p interpolation between the k-points): 1.7 min on 16 vCPUs (AMD EPYC).", "r²SCAN single point with independent-particle optics (60 atoms, 24 k-points, 1 k-point for the optics, 132 empty bands): 38 s on 16 vCPUs (AMD EPYC).", "Together these used 58 vCPU-minutes."]}}